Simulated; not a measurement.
{"formula": "AgCu2VSe4", "space_group": "P-42m", "property": "lattice thermal conductivity", "of": {"temperature_K": 300}, "method": {"name": "the phonons' Boltzmann equation with three-phonon, four-phonon and isotope scattering, and wave-like tunnelling between branches, on forces from r²SCAN", "program": "The DFT code, phono3py 4.13 and FourPhonon 1.3, with our own scripts for the force constants", "known_error": "In our test of r²SCAN near 300 K on 44 crystals that are bonded in three dimensions, it lay typically 13% above single crystals' measured values and 50% above polycrystals', and one in ten was off by a factor of 2."}, "notes": ["Ag and Cu are ordered here on sites with like surroundings, over which a real sample may mix them at random. The conductivity is the ordered model's. Scattering by disorder is left out, so the disordered alloy's may be several times lower, above all where it mixes unlike masses.", "The conductivity is a mean over directions, for the perfect lattice as it is at 0 K, whether or not that survives to this temperature.", "The force constants were fitted to the forces in 140 randomly displaced supercells, with Born charges found by perturbation theory with r²SCAN.", "The strongest bonds set the cubic forces' share, which says little of a loosely held atom.", "The carriers' medians are weighted by the heat that each mode carries, and that of the free path needn't be the product of the other two. These medians follow whichever modes still carry the heat, so more scattering can raise them.", "Branches are counted from the lowest at each wavevector.", "The phonons' mesh has 1,331 wavevectors, and a listed mode's share of the heat is that of all its equivalent wavevectors together. The modes nearest Γ also stand for the longer waves that the mesh misses, so their shares, and those of the lowest frequencies, depend on the mesh. The four-phonon rates are sampled at random, so the lifetime and share of a mode that is scattered mostly that way can be far off.", "Tunnelling between branches is in the conductivity, and is left out of the shares of the heat and of the medians.", "Wavevectors q are in the reciprocal axes of the conventional cell.", "The remaining notes are on the crystal's structure and ground state.", "r²SCAN puts Cu's and Ag's filled d levels too high, so such a compound's gap is typically 0.6 to 1.1 eV too narrow, and can close."], "caution": "Some of these results are doubtful; see the notes after them.", "structure": {"cell": {"a": 5.614, "c": 6.082}, "sites": [["Ag", "1a", 0, 0, 0], ["Cu", "2f", 0.5, 0, 0.5], ["V", "1c", 0, 0, 0.5], ["Se", "4n", 0.2466, 0.2466, 0.2834]], "relaxed_in": "r²SCAN", "starting_structure": "a calculated one, made by putting other elements into a structure from the Materials Project or the Crystallography Open Database and relaxing it with the learned potential PET-OMat"}, "values": {"conductivity_W_per_m_K": 3.6, "conductivity_by_axis_W_per_m_K": {"a": 4.0, "b": 4.0, "c": 2.7}, "isotopically_pure_conductivity_W_per_m_K": 3.6, "conductivity_in_100_nm_grains_W_per_m_K": 1.8, "conductivity_by_axis_within_one_100_nm_grain_W_per_m_K": {"a": 2.0, "b": 2.0, "c": 1.3}, "frequency_below_which_heat_is_carried_in_100_nm_grains_cm-1": {"50%": 33, "90%": 69}, "percent_of_heat_by_the_lowest_three_branches_in_100_nm_grains": 80, "lattice_thermal_diffusivity_mm2_per_s": 2.2, "isochoric_heat_capacity_MJ_per_m3_K": 1.62, "heat_carriers": {"median_free_path_nm": 100, "median_speed_km_per_s": 1.5, "median_lifetime_ps": 57, "percent_of_heat_capacity_that_carries_half_the_heat": 0.63}, "frequency_below_which_heat_is_carried_cm-1": {"50%": 25, "90%": 58}, "percent_of_heat_by_frequency_cm-1": {"0 to 10": 10, "10 to 20": 24, "20 to 30": 29, "30 to 40": 19, "40 to 50": 5, "50 to 60": 4, "60 to 70": 4, "over 70": 5}, "percent_of_heat_by_branch": {"1": 34, "2": 33, "3": 22, "4": 3, "5": 4, "6": 2, "7 to 24": 2}, "modes_that_carry_the_most_heat": [{"branch": 3, "at": "q = (1/11, 0, 0)", "equivalent_wavevectors": 4, "frequency_cm-1": 19, "speed_km_per_s": 3.5, "lifetime_ps": 120, "percent_of_heat": 5.0}, {"branch": 1, "at": "q = (1/11, 0, 0)", "equivalent_wavevectors": 4, "frequency_cm-1": 8, "speed_km_per_s": 1.4, "lifetime_ps": 570, "percent_of_heat": 3.8}, {"branch": 1, "at": "q = (1/11, 0, 1/11)", "equivalent_wavevectors": 8, "frequency_cm-1": 12, "speed_km_per_s": 1.7, "lifetime_ps": 220, "percent_of_heat": 3.6}, {"branch": 3, "at": "q = (1/11, 0, 1/11)", "equivalent_wavevectors": 8, "frequency_cm-1": 22, "speed_km_per_s": 3.0, "lifetime_ps": 59, "percent_of_heat": 3.1}, {"branch": 2, "at": "q = (1/11, 0, 0)", "equivalent_wavevectors": 4, "frequency_cm-1": 10, "speed_km_per_s": 1.8, "lifetime_ps": 230, "percent_of_heat": 2.6}, {"branch": 3, "at": "q = (1/11, 1/11, 1/11)", "equivalent_wavevectors": 8, "frequency_cm-1": 28, "speed_km_per_s": 2.9, "lifetime_ps": 51, "percent_of_heat": 2.2}, {"branch": 1, "at": "q = (1/11, 1/11, 0)", "equivalent_wavevectors": 4, "frequency_cm-1": 11, "speed_km_per_s": 1.5, "lifetime_ps": 330, "percent_of_heat": 2.1}, {"branch": 3, "at": "q = (1/11, 1/11, 0)", "equivalent_wavevectors": 4, "frequency_cm-1": 25, "speed_km_per_s": 3.0, "lifetime_ps": 75, "percent_of_heat": 2.0}], "heat_capacity_weighted_anharmonic_linewidth_percent_of_frequency": 2.2, "cubic_forces_at_classical_thermal_displacements_percent_of_harmonic": 21, "four_phonon_percent_of_heat_carrying_phonons_scattering": 18, "tunnelling_percent_of_conductivity": 2}, "ground_state": {"method": "r²SCAN", "program": "dft", "energy_above_hull_meV_per_atom": 0, "magnetic_order": "none"}, "notes_on_the_results": {"notes": ["The conductivity would be 23% higher without four-phonon scattering, and 1% lower in the relaxation-time approximation.", "Our own correction for the longest sound waves, which phono3py's mesh samples poorly, gives 14% of the conductivity.", "The grains' walls are taken to scatter every phonon. The conductivity in grains includes 0.06 W/(m K) of tunnelling, which was calculated again with the walls' scattering added to the modes' widths. The values by axis within one grain include tunnelling.", "By the fitted force constants, the lowest optical mode at Γ is 53 cm⁻¹, moving the atoms mostly perpendicular to c, with 49% of its kinetic energy on Ag, 30% on Se and 20% on Cu; and the lowest mode of the waves that double the cell, at Z, is 24 cm⁻¹, moving the atoms mostly perpendicular to c, with 54% of its kinetic energy on Se and 28% on Cu. Under 40 cm⁻¹ the fit can be off by tens of cm⁻¹, and can hide a weak instability. A mode can be low because its atoms are heavy, so these shares needn't show which atom is held most loosely.", "A separate calculation of its harmonic spectrum, by frozen waves, found no imaginary mode at its own wavevectors."]}, "run_times": {"this_property": ["Drawing of randomly displaced supercells: 1 s on 4 vCPUs (Intel Xeon).", "r²SCAN single point, 44 runs: from 9 s (40 atoms, 9 k-points) to 26 s (40 atoms, 16 k-points) on 16 vCPUs (AMD EPYC), summing to 11 min.", "r²SCAN single point, 100 runs: from 14 s (24 atoms, 2×2×2 k-mesh) to 45 s (40 atoms, 6 k-points) on 4 vCPUs (AMD EPYC), summing to 48 min.", "r²SCAN DFPT permittivity and Born charges with their ground state (8 atoms, 108 k-points, further k-points of its own for the field's response): 16 s on 16 vCPUs (AMD EPYC).", "phono3py and FourPhonon, phonon Boltzmann transport with three-phonon scattering and randomly sampled four-phonon processes, after a fit of force constants to given forces (8 atoms, 1,331 three-phonon q-points): 2.8 min on 16 vCPUs (AMD EPYC).", "Together these used 6.9 vCPU-hours."]}}